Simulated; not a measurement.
{"formula": "C15H14N2O2S", "space_group": "P-1", "property": "effective masses", "method": {"name": "r²SCAN+rVV10 without spin–orbit coupling or phonons, as the bare bands' conductivity masses, averaged over each edge's carriers at 300 K", "program": "The DFT code and BoltzTraP2 26.3.1"}, "notes": ["A carrier's mass is the harmonic mean over directions.", "The distance to the next band is the least at one k-point, among the states within 0.1 eV of the edge.", "A density-of-states mass gives the effective density of states at 300 K, and can lie under the conductivity mass where a band isn't parabolic.", "Values are capped at 50 mₑ. A heavier mass is only rough, and the interpolation's noise can make it far too light.", "Coordinates of k are in the reciprocal axes of the conventional cell.", "The remaining notes are on the crystal's structure and ground state.", "In a crystal of molecules, the gap in r²SCAN+rVV10 was typically 35 to 45% narrower than by G₀W₀ in our tests."], "caution": "The crystal's structure or ground state is in some doubt; see the notes after the results.", "values": {"electron_mass_mₑ": 11, "electron_masses_by_direction_mₑ": {"along a": 4.4, "along b": 30, "at 2° from the normal to the ab plane": "over 50"}, "electron_density_of_states_mass_mₑ": 6.9, "effective_density_of_conduction_states_at_300_K_per_cm3": 4.6e+20, "conduction_bottom_at": "zone-boundary point k = (0.5, 0, −0.5)", "distance_to_the_next_conduction_band_eV": 0.1, "hole_mass_mₑ": 12, "hole_masses_by_direction_mₑ": {"at 30° from [10−1]": 6.5, "at 20° from [101]": 17, "at 14° from b": 22}, "hole_density_of_states_mass_mₑ": 7.4, "effective_density_of_valence_states_at_300_K_per_cm3": 5.1e+20, "valence_top_at": "zone-boundary point k = (−0.5, 0.5, 0.5)", "distance_to_the_next_valence_band_eV": 0.01}, "structure": {"cell": {"a": 5.325, "b": 9.707, "c": 12.906, "alpha": 88.35, "beta": 90.95, "gamma": 90.16}, "sites": [["C", "2i", 0.0183, 0.243, 0.0979], ["C", "2i", 0.0757, 0.151, 0.7123], ["C", "2i", 0.0494, 0.7759, 0.4929], ["C", "2i", 0.0362, 0.5128, 0.1665], ["C", "2i", 0.146, 0.5772, 0.7965], ["C", "2i", 0.1561, 0.7128, 0.8306], ["C", "2i", 0.1627, 0.2808, 0.5546], ["C", "2i", 0.1413, 0.9023, 0.3338], ["C", "2i", 0.2271, 0.2413, 0.6567], ["C", "2i", 0.2015, 0.3336, 0.0615], ["C", "2i", 0.2333, 0.4281, 0.4087], ["C", "2i", 0.1991, 0.8673, 0.4367], ["C", "2i", 0.2111, 0.4678, 0.096], ["C", "2i", 0.3444, 0.8061, 0.7829], ["C", "2i", 0.3958, 0.9861, 0.1865], ["H", "2i", 0.0166, 0.1376, 0.0722], ["H", "2i", 0.0427, 0.469, 0.4114], ["H", "2i", 0.1238, 0.1237, 0.792], ["H", "2i", 0.0437, 0.618, 0.1922], ["H", "2i", 0.1056, 0.7478, 0.5715], ["H", "2i", 0.2817, 0.5447, 0.7406], ["H", "2i", 0.2412, 0.3476, 0.3516], ["H", "2i", 0.3355, 0.2979, 0.0059], ["H", "2i", 0.364, 0.5105, 0.3891], ["H", "2i", 0.3955, 0.2833, 0.6923], ["H", "2i", 0.385, 0.9138, 0.9187], ["H", "2i", 0.3533, 0.5388, 0.0675], ["H", "2i", 0.3813, 0.0743, 0.3226], ["H", "2i", 0.3674, 0.9085, 0.4729], ["O", "2i", 0.3123, 0.3764, 0.5085], ["O", "2i", 0.4154, 0.7889, 0.6938], ["N", "2i", 0.3033, -0.0046, 0.2814], ["N", "2i", 0.4336, 0.9117, 0.8424], ["S", "2i", 0.3261, 0.8626, 0.1022]], "relaxed_in": "r²SCAN+rVV10", "starting_structure": "a measured one from the Crystallography Open Database"}, "ground_state": {"method": "r²SCAN+rVV10", "program": "dft", "energy_above_hull_meV_per_atom": 201, "magnetic_order": "none"}, "notes_on_the_results": {"notes": ["Electrons, whose edge lies at the zone-boundary point k = (0.5, 0, −0.5): 4.43 mₑ along a, 29.7 along b and 130 at 2° from the normal to the ab plane, with a harmonic mean of 11.2. Their density-of-states mass, with all bands and valleys, is 6.94 mₑ. At the edge's own wavevector, the next band lies 0.15 eV higher. Among the states within 0.1 eV of the edge, that vertical distance falls to about 0.10 eV.", "The remaining notes are on the crystal's structure and ground state.", "The crystal's relaxation moved far from the starting structure.", "Its volume ends 7% smaller than in the measured structure from which it began. The calculation leaves out thermal and zero-point expansion."], "on_the_method": {"known_error": "We have no test on crystals of molecules or on bands as narrow as its electrons' and holes', whose masses depend strongly on the functional, and whose real carriers often hop as small polarons."}}, "run_times": {"this_property": ["r²SCAN+rVV10 single point with band energies, 4 runs (68 atoms, 16 k-points): from 12 s (bands at 50 k-points) to 2.7 min (bands at 257 k-points) on 16 vCPUs, summing to 5.9 min.", "BoltzTraP2, band interpolation and Boltzmann transport (68 atoms, 5 bands, 275 irreducible k-points): 3 s on 4 vCPUs (AMD EPYC).", "Together these used 94 vCPU-minutes."]}}